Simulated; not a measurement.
{"formula": "CrGa4", "space_group": "Im-3m", "property": "surface energy and work function", "of": {"face": "(1 0 0)", "termination": "half a plane of Cr, with 4 Ga at 1.40 Å beneath it as cut"}, "method": {"name": "r²SCAN on a slab", "program": "dft", "known_error": "In our r²SCAN tests, work functions were 0.2 eV too low on average and up to 0.7 (37 faces of 16 crystals), and five elements' mean surface energies within 21% of measurement; compounds' are untested."}, "notes": ["The slab has no spin, so any moment that Cr would take up at the face is left out.", "The surface stress is rough: in our test on one face of a metal, it went from 0.8 to 1.9 N/m with the mesh and the thickness.", "The cut leaves half of one plane on each side, and a face that ends in a whole plane can have very different values.", "The cut breaks 12.8 Cr–Ga (2.42 Å) and 12.8 Ga–Ga (2.80 Å) bonds per nm², for the two new faces together.", "The slab is bare and stoichiometric. A learned potential (PET-OMat) chose its cut and starting positions, from which r²SCAN relaxed it. A reconstruction may have been missed, and no other thickness was tried."], "structure": {"cell": {"a": 5.6}, "sites": [["Cr", "2a", 0, 0, 0], ["Ga", "8c", 0.25, 0.25, 0.25]], "relaxed_in": "r²SCAN", "starting_structure": "a calculated one from the Materials Project", "slab": {"atoms": 60, "thickness_A": 16.8, "surface_cell": {"a": 5.6, "b": 11.2, "gamma": 90.0}}}, "values": {"surface_energy_J_per_m2": 1.85, "work_function_eV": 3.27, "tensile_surface_stress_averaged_over_directions_N_per_m": 0.5, "outer_atoms_move_out_from_slab_middle_A": {"Cr": -0.07}}, "ground_state": {"method": "r²SCAN", "program": "dft", "energy_above_hull_meV_per_atom": 0, "magnetic_order": "none"}, "notes_on_the_results": {"notes": ["Another cut of this face gives 1.86 J/m², as the mean of its two sides."]}, "run_times": {"this_property": ["The learned potential PET-OMat, first guess at the structure, which DFT may not use (5 atoms): 9 s on 4 vCPUs (AMD EPYC).", "The learned potential PET-OMat, screening and relaxations of candidate slabs, 3 runs (at most 112 atoms): from 36 s (1 face) to 2.9 min (7 faces) on 16 vCPUs (Intel Xeon), summing to 4.5 min.", "r²SCAN relaxation in a fixed cell, 5 runs (cell with vacuum): from 26 s (30 atoms, 49 k-points, 5 steps) to 3.1 min (60 atoms, 24 k-points, 6 steps) on 16 vCPUs (AMD EPYC), summing to 6.9 min.", "r²SCAN single point, 8 runs: from 23 s (10 atoms, 1,190 k-points) to 3.1 min (60 atoms, 48 k-points, cell with vacuum) on 16 vCPUs (AMD EPYC), summing to 8.8 min.", "r²SCAN single point, 2 runs (5 atoms): 35 s (2,448 k-points) and 43 s (2,400 k-points) on 4 vCPUs (AMD EPYC).", "Together these used 5.5 vCPU-hours.", "These runs were for 5 cuts of its faces together."]}}